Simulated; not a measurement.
{"formula": "HfO2", "space_group": "P2_1/c", "property": "the band gap in the modified Becke–Johnson potential, a semilocal stand-in for a hybrid", "method": {"name": "the mBJ potential, starting from the crystal as relaxed in r²SCAN", "program": "VASP 6.6.1", "run_in": "mBJ", "in_general": "Tran and Blaha's potential (2009) is made for gaps. It is self-consistent on the ground state's structure and magnetic order, without spin–orbit coupling. In our tests against measured gaps, it erred by 0.2 eV without bias for 29 common s–p semiconductors, where r²SCAN was 0.55 too low. mBJ averaged 0.7 too low for wide-gap insulators, 0.4 for empty d shells and 1.3 for copper(I). Open d shells can be far off. VASP gives the potential and its levels, and our own scripts find the band edges.", "caveats": ["The authors of mBJ fitted its two parameters to the measured band gaps of 23 solids, and this crystal may have been among them."]}, "structure": {"cell": {"a": 5.114, "b": 5.181, "c": 5.296, "beta": 99.49}, "sites": [["Hf", "4e", 0.2238, 0.0419, 0.2919], ["O", "4e", 0.0521, 0.7424, 0.5214], ["O", "4e", 0.4302, 0.1665, 0.6558]], "relaxed_in": "r²SCAN", "starting_structure": "a measured one from the Crystallography Open Database"}, "values": {"band_gap_in_mBJ_in_eV": 5.92, "excess_of_the_least_direct_gap_over_the_band_gap_in_mBJ_in_eV": 0.07}, "notes_on_the_results": {"notes": ["Band gap in mBJ, by VASP, on the structure that r²SCAN gave: 5.92 eV, indirect, from Γ to the zone-boundary point k = (0.5, 0, 0). The least direct gap is 5.99 eV, at the zone-boundary point k = (0.5, 0, 0). Here k is in the reciprocal axes of the conventional cell.", "The potential's strength c, which follows from the cell's mean of |∇ρ|/ρ, is 1.43. Becke and Johnson's own potential has c = 1.", "Band gap in r²SCAN itself, by our DFT code in the ground state: 4.59 eV, indirect, from Γ to the zone-boundary point k = (0.5, 0, 0)."]}, "run_times": {"this_calculation": ["VASP, mBJ ground state and band-edge search (12 atoms, 72 k-points): 4.0 min on 16 vCPUs (AMD EPYC)."]}}